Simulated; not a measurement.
{"formula": "Tl3TaS4", "space_group": "I-43m", "property": "relaxed structure and ground state", "method": {"name": "LAK", "program": "VASP 6.6.1", "in_general": "The crystal is relaxed with density functional theory in VASP, a plane-wave PAW code, using LAK, a meta-GGA functional, with spin. DFT starts from a learned potential's guess (PET-MAD or PET-OMat) where that lies near the starting structure, and from the starting structure too where the guess goes far. A few collinear magnetic orders are tried wherever a moment survives, and the relaxation keeps the starting symmetry unless such an order lowers it. All this is at 0 K, for perfectly ordered crystals, without zero-point energy, spin–orbit coupling, a Hubbard U or long-range dispersion forces. VASP gives the energies, forces and stresses, and our own optimiser moves the atoms and the cell, with the stress corrected for the finite cutoff.", "caveats": ["Spin–orbit coupling, which is left out, may narrow this gap. In our tests on 202 insulators with thallium, pooled over methods from PBE and r²SCAN to hybrids and G₀W₀, it took 0.15 eV off the gap in the median, and up to 1.0."]}, "values": {"volume_Å3_per_atom": 31.13, "density_g_per_cm3": 6.15, "formation_energy_eV_per_atom": -0.929, "band_gap_eV": 2.99, "least_direct_gap_eV": 3.01, "magnetic_order": "none"}, "structure": {"cell": {"a": 7.927}, "sites": [["Tl", "6b", 0, 0.5, 0.5], ["Ta", "2a", 0, 0, 0], ["S", "8c", 0.1669, 0.1669, 0.1669]], "relaxed_in": "LAK", "starting_structure": "a measured one from the Crystallography Open Database", "before_relaxation": {"space_group": "I-43m", "cell": {"a": 7.67}, "sites": [["Tl", "6b", 0, 0.5, 0.5], ["Ta", "2a", 0, 0, 0], ["S", "8c", 0.18, 0.18, 0.18]]}}, "measured": ["Measured at an unlisted temperature: a = 7.670 Å (Crevecoeur, Acta Crystallographica 17, 757, 1964; COD 2310548). The relaxed volume is 10.4% larger. In the measured cell, the relaxed fractional coordinates put every atom within 0.18 Å of its measured place. One Ta atom's 4 nearest S in the measured crystal lie at a mean of 2.39 Å, and in the relaxed one the same atoms lie at a mean of 2.29 Å. Either the calculation or the measurement may be at fault, since published coordinates are often much less sure than the cell."], "notes_on_the_results": {"notes": ["Relaxed Tl₃TaS₄: space group I-43m, 8 atoms in the primitive cell, 31.13 Å³ per atom, 6.15 g/cm³", "Neighbours: Tl has 4 S at 3.24 Å [TlS₄, with angles of 71 and 132°]. Ta has 4 S at 2.29 Å [TaS₄ tetrahedron]. S has 1 Ta at 2.29 Å and 3 Tl at 3.24 Å. The shortest Tl–Tl distance is 3.96 Å and Tl–Ta 3.96 Å.", "Formation energy: −0.929 eV per atom, from hcp Tl (space group P6_3/mmc), bcc Ta (space group Im-3m) and orthorhombic S₈ (space group Fddd).", "Magnetism: no moments survive from a start with parallel spins.", "Band gap (LAK): 2.99 eV, indirect, from N to H. The least direct gap is 3.01 eV, at H. Spin–orbit coupling, which is left out, may narrow this gap. In our tests on 202 insulators with thallium, pooled over methods from PBE and r²SCAN to hybrids and G₀W₀, it took 0.15 eV off the gap in the median, and up to 1.0."]}, "run_times": {"this_calculation": ["VASP, LAK single point (8 atoms, 3×3×3 k-mesh, spin-polarised, light settings): 1.9 min on 4 vCPUs (AMD EPYC).", "The learned potential PET-OMat, finite-difference Hessian to precondition DFT's relaxation, 2 runs (8 atoms): 9 to 13 s each on 4 vCPUs (AMD EPYC).", "VASP, LAK relaxation, 2 runs (8 atoms): 3.8 min (3×3×3 k-mesh, 4 steps) and 5.5 min (5×5×5 k-mesh, 3 steps) on 4 vCPUs (AMD EPYC).", "VASP, LAK single point with band energies (8 atoms, 32 k-points, bands at 27 k-points): 5.3 min on 4 vCPUs (AMD EPYC).", "Together these used 68 vCPU-minutes."]}}